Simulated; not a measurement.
{"formula": "Mg3Pt2Au", "space_group": "P4/mmm", "property": "plasma frequency and Fermi velocity", "method": {"name": "r²SCAN", "program": "The DFT code and BoltzTraP2 26.3.1", "known_error": "In our tests on 28 metals, its plasma frequencies missed the measured ones by 13% in the median and were mostly too high, most of all in the magnets Fe and FeSn, at 1.7 and 2.6 times the measured."}, "notes": ["BoltzTraP2 interpolated the bands from 1280 irreducible k-points. The sums over the Fermi surface are at 300 K, without spin–orbit coupling. The plasma frequency is Drude's, unscreened. All electrons are taken to have one mean free path λ, which isn't calculated. Correlations that make electrons heavier are left out."], "values": {"plasma_frequency_eV": 6.7, "rms_fermi_velocity_1e5_m_per_s": 10.8, "resistivity_times_mean_free_path_1e-16_ohm_m2": 12.4, "lowest_plasma_frequency_eV": 6.22, "highest_plasma_frequency_eV": 7.58, "resistivity_times_mean_free_path_along_best_axis_1e-16_ohm_m2": 10.4, "resistivity_times_mean_free_path_along_worst_axis_1e-16_ohm_m2": 13.7}, "structure": {"cell": {"a": 3.036, "c": 10.49}, "sites": [["Mg", "1a", 0, 0, 0], ["Mg", "2g", 0, 0, 0.3213], ["Pt", "2h", 0.5, 0.5, 0.1622], ["Au", "1d", 0.5, 0.5, 0.5]], "relaxed_in": "r²SCAN", "starting_structure": "a calculated one from the Alexandria database"}, "ground_state": {"method": "r²SCAN", "program": "dft", "energy_above_hull_meV_per_atom": 9, "magnetic_order": "none"}, "notes_on_the_results": {"notes": ["The plasma frequency is 6.22 eV in the ab plane and 7.58 along c, with a root mean square of 6.70. On their own k-mesh, these sums have 0.24 states per eV and atom at the Fermi level.", "The resistivity times λ is 13.7 × 10⁻¹⁶ Ω m² in the ab plane and 10.4 along c, with a harmonic mean of 12.4."]}, "run_times": {"this_property": ["r²SCAN single point with band energies, 5 runs (6 atoms, 486 k-points): from 13 s (bands at 84 k-points) to 26 s (bands at 320 k-points) on 4 vCPUs (AMD EPYC), summing to 1.8 min.", "r²SCAN single point with band energies, 2 runs (6 atoms, 486 k-points): 9 s (bands at 480 k-points) and 11 s (bands at 1,280 k-points) on 16 vCPUs (AMD EPYC).", "BoltzTraP2, band interpolation and Boltzmann transport, 4 runs (6 atoms, 6 bands): from 9 s (84 irreducible k-points) to 21 s (1,280 irreducible k-points) on 4 vCPUs, summing to 56 s.", "Together these used 16 vCPU-minutes."]}}